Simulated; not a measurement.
{"formula": "KSrUBr6", "space_group": "P-31c", "property": "magnetic ground state among collinear orders", "method": {"name": "r²SCAN+U (U = 1 eV on uranium)", "program": "dft", "known_error": "On oxides and halides of Ce and uranium we have tested it on only two measured magnets, which are too few to give its error."}, "notes": ["The moments are spins alone, and a site's is that within a sphere whose radius is about 0.4 of its atom's shortest bond.", "The values with spin–orbit coupling rest on a further run, with no atom moved and the spins started along c. All the others leave it out. A small change in an actinide's spin doesn't show that the coupling matters little.", "The moments on uranium are the spins alone, without the orbital moment, which opposes the spin and is usually as large or larger. The real moments on uranium, and their order, may be quite different, or they may vanish.", "This is the lowest state found from seven collinear starts.", "In our tests on UO₂, CeO₂ and CeF₃, the gap in r²SCAN+U was about 1 to 3 eV too narrow (against the measured gaps in Chen and Kaltsoyannis, J. Phys. Chem. C 126, 11426, 2022; Lukens et al., Chemical Science, 2023; and Itoh et al., Journal of Luminescence, 2009).", "With spin–orbit coupling a gap in r²SCAN+U is usually too narrow, so it needn't be nearer the real one than the gap without."], "caution": "Some of these results are doubtful; see the notes after them.", "values": {"magnetic_order": "ferromagnetic", "kind_of_order_is_decided_in_this_method": false, "net_moment_μB_per_formula_unit": 3.0, "magnetisation_T": 0.097, "site_moments_μB": {"U": 2.79}, "with_spin_orbit": {"sizes_of_spin_moments_μB": {"U": 2.68}, "net_spin_moment_μB_per_formula_unit": 2.9}, "without_it_on_the_same_k_points": {"sizes_of_spin_moments_μB": {"U": 2.79}, "net_spin_moment_μB_per_formula_unit": 3.0}}, "structure": {"cell": {"a": 7.773, "c": 13.799}, "sites": [["K", "2b", 0, 0, 0], ["Sr", "2c", "1/3", "2/3", 0.25], ["U", "2d", "2/3", "1/3", 0.25], ["Br", "12i", 0.012, 0.3667, 0.6299]], "relaxed_in": "r²SCAN+U (U = 1 eV on uranium)", "starting_structure": "a calculated one from the Alexandria database"}, "ground_state": {"method": "r²SCAN+U", "program": "dft", "energy_above_hull_meV_per_atom": 30}, "notes_on_the_results": {"notes": ["The magnetic order is undecided, since the lowest states are too close to rank with confidence. One of them has opposed spins and no net moment, and the values are for another. The spins lie 7.8 Å or more apart and hardly couple, so they would be paramagnetic at all but the lowest temperatures.", "The electrons with a U may settle in several states, and this is the lowest that a search found in this cell. A run that starts from free atoms' orbitals, with high parallel spins, ends instead in a metal. That lies 83 meV per atom above the lowest state that a search of the orbitals finds, with both on a starting guess that a learned potential had relaxed and DFT hadn't."]}}